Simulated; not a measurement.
{"fragment": "Pt(CH3)2(CO)2", "formula": "PtC4H6O2", "covered_by": "N(CH3)2*, 6 in the cell, or 3.8 a nm²", "face": "PtSi(011)", "about": "Part of a network of reactions for the thermal atomic layer deposition of PtSi on itself. The slab was cut from the crystal at rev-vdW-DF2's lattice (a = 5.657, b = 3.626, c = 5.967 Å), and is 8.2 Å thick, with its lowest 50% of atoms held and Si outermost. In rev-vdW-DF2 it had the lowest surface energy of 37 endings of 9 low-index faces that aren't polar, each in its smallest cell, at chemical potentials midway between those of the film's equilibria with its two neighbouring solids. In rev-vdW-DF2's tests of this slab with Cl, CO and an adatom, a finer k-mesh than the energies' moved an energy of adsorption by up to 0.02 eV (1.4%), and more held layers by 0.11 eV (9.7%), where the percentages are of those energies' mean size.", "method": "Plane-wave PAW DFT in our DFT code. rev-vdW-DF2 made the structures and vibrations, from starts that learned potentials proposed, and r²SCAN+rVV10, optB88-vdW and RPBE are single points on those structures. optB88-vdW is close kin to rev-vdW-DF2, so their agreement shows little. RPBE has no dispersion, so it binds large fragments too weakly, to the slab and to each other. A star marks what is adsorbed. Energies are electronic, with no zero-point energy unless they say so. PET-MAD ran with D3 dispersion. The slab is Pt48Si48, with its lowest 48 atoms held, in a cell of 1.58 nm² by 27.5 Å, with a dipole correction. Its k-mesh is 2×2 shifted for structures and 2×2 shifted for energies, which are extrapolated from a Gaussian smearing of 0.2 eV. Each energy had a search for lower electronic states. rev-vdW-DF2's also tested for a magnet, and the other methods have spin only where it found one. In a bond or a structure the slab's atoms are marked (s) and the layer's (l), and z is from the slab's highest atom under the layer alone. Atoms count as bonded within 1.22 times the sum of their covalent radii plus 0.1 Å, and hollows of different stacking aren't told apart. Wavenumbers are with the slab held still, so by the reduced mass the stretch of a bond to one of its atoms is too low, by up to about half where that atom is much the lighter. The layer is held still too, so the stretch of a heavy atom's bond to one of its light atoms can be several times too low. The layer's copies are spectators, and whatever the equation names is added to them. Every structure has that same count, which stay whole on the slab but are arranged anew, and its energy is taken against the layer alone, as its own search arranged it, which needn't be the lowest way. What is added can squeeze the spectators into the rest of a small cell, which can cost more than on a wide face at this coverage. Only a metal atom that is added, bare or in a complex, may bond to spectators, and not if one of its ligands is their like. Any other bond to one counts as another species, and so as another step. Whether such a layer would form, or last at a process's temperature, isn't tested here.", "the_layer_alone_in_rev-vdW-DF2": {"copies_by_their_bonds": {"N to 1 Si": 6}}, "known_errors": ["Against 9 binding energies of H, O and small molecules on Ru, Rh and Ir, derived from measurements, the mean absolute error was 0.33 eV (29% of the mean size) in rev-vdW-DF2, 0.49 (43%) in r²SCAN+rVV10, 0.33 (29%) in optB88-vdW and 0.29 (25%) in RPBE. In rev-vdW-DF2, all of them were too strong. RPBE's error is mostly that of NH₃ and two alkanes, which it binds too weakly or not at all. In rev-vdW-DF2, 7 differences between them of over 0.2 eV (0.61 on average) were 25% off, and 100% had the right sign. So rev-vdW-DF2 missed our pass mark (0.2 eV and 25%, with differences under 50% off and 85% right in sign). Trends between faces are barely tested. No measured case had a halogen, a precursor or a large ligand, or was on Mo or a compound.", "In all 26 whole reactions that were checked against tabulated enthalpies (of metal halides, carbonyls and RuO₄), all four methods put the way from the gaseous precursor to the film too far uphill, by a mean 1.6 to 1.9 eV a molecule (47% to 57% of the mean size). Their spread doesn't show this error, and how it's shared among the steps is unknown.", "That check is of clean faces. Among spectators only two values were checked, water's binding among O on Ru and CO's barrier to burning among O on Rh (with 0.44 of a layer, against the measured 0.5), and the mean absolute error was 0.18 eV (20% of the mean size) in rev-vdW-DF2, 0.33 (37%) in r²SCAN+rVV10, 0.18 (21%) in optB88-vdW and 0.27 (30%) in RPBE. These are too few for a pass.", "A lower arrangement may exist. A fragment that is no step's reactant has seldom had such a start.", "Of 161 random states and tops on covered faces, a search twice as long from another seed found one lower by over 0.1 eV for 29 (18%), by 1.12 eV at most, and only a higher one for 25. It found one for 1 of the 2 that had none.", "In 14 random cases with no spin in the narrower cells, VASP's r²SCAN+rVV10 gave the saddles' heights over their two ends within 0.008 eV of this program's on average (1.0% of their mean size), and 0.04 eV at worst."], "search": "The learned potential PET-MAD relaxed 56 starts, and then 32 changes to the lowest. The starts brought the free molecule down onto the layer or into a hole in it, or took its poses from the clean face, so a lower form may lie behind a barrier. Some were set aside, as one of the slab's atoms left its site (2 starts); a spectator rose out of contact with the slab (1 start). Another learned potential relaxed the lowest again. DFT relaxed 5 of the proposed structures.", "reaction": "Pt(CH3)2(CO)2(g) → Pt(CH3)2(CO)2*", "its_energy_eV": {"covered": {"rev-vdW-DF2": -0.74, "r²SCAN+rVV10": -1.2, "optB88-vdW": -0.88, "RPBE": 1.46, "range": "2.66 eV, 249% of their mean size (0.46 eV without RPBE)", "signs": "differ, but only by RPBE's"}, "clean": {"rev-vdW-DF2": -1.35, "r²SCAN+rVV10": -1.64, "optB88-vdW": -1.43, "RPBE": -0.2}}, "rise_from_the_clean_face_eV": {"rev-vdW-DF2": 0.61, "r²SCAN+rVV10": 0.44, "optB88-vdW": 0.56, "RPBE": 1.66, "range": "1.22 eV, 149% of their mean size (0.17 eV without RPBE)", "signs": "agree"}, "entrance": "PET-MAD pressed the molecule through the layer onto the slab and lifted it off in several ways, and DFT relaxed only the highest point of the lowest one or two, with the height of its centre held and springs that keep its bonds from stretching far, which can raise it. A point whose layer then moved by over 0.8 Å is passed over, so the easiest way in may be lower. It lay 4.5 Å from the slab, and at 0.02 eV against the free molecule in rev-vdW-DF2. So no clear barrier over the gas was seen, but the potential may hide one further in. The layer moved by up to 0.6 Å in that relaxation, so a point further in may lie higher.", "in_rev-vdW-DF2": {"bonded": "Pt to 1 Pt and 1 Si; C to 1 Si", "bonded_on_the_clean_face": "Pt to 1 Si; C to 1 Si", "bonds_to_the_slab_Å": {"Pt1–Si(s)": [2.38], "Pt1–Pt(s)": [3.08], "C10–Si(s)": [1.95]}, "own_bonds_Å": {"Pt1–C2": 2.13, "Pt1–C6": 2.16, "Pt1–C10": 2.15, "C10–O11": 1.2, "Pt1–C12": 1.96, "C12–O13": 1.15}, "bader_charge_e": -1.06, "bader_charges_e": {"Pt1": 0.11, "C2": -0.09, "C6": -0.16, "C10": 0.32, "O11": -1.11, "C12": 1.0, "O13": -1.11}, "work_function_eV": {"the_layer_alone": 3.67, "with_it": 4.09}, "to_the_nearest_spectators_Å": ["H9–H(l) 2.01", "H7–H(l) 2.09", "H5–H(l) 2.31"], "structure_Å": "Pt1 0.00 0.00 2.01; C2 1.60 0.18 3.41; H3 1.29 0.87 4.21; H4 1.78 -0.82 3.82; H5 2.48 0.55 2.89; C6 -0.67 1.98 2.56; H7 -1.54 1.89 3.21; H8 -0.93 2.58 1.68; H9 0.13 2.48 3.12; C10 0.62 -2.02 1.63; O11 1.21 -2.76 2.38; C12 -1.09 -0.70 3.49; O13 -1.53 -0.93 4.53; Pt(s) -1.03 -0.21 -0.89; Si(s) 1.01 0.88 0.05; Si(s) -0.16 -2.34 -0.12; H(l) 1.73 3.07 2.06; H(l) -3.26 2.52 2.19; H(l) 3.75 -0.77 1.49"}, "doubts": ["Some of these results are doubtful; see the notes after them."], "notes_on_the_results": {"doubts": ["On PET-MAD 23 of 112 starts of Pt(CH3)2(CO)2* on the clean face broke up, so it may split as it lands. Its state is only the lowest that stayed whole."]}, "run_times": ["a search for a fragment's layers with the learned potential PET-MAD (204 atoms): 10,237 s on 16 vCPUs (AMD EPYC).", "anneals by molecular dynamics, and relaxations with a learned potential, and not DFT (150 atoms): 107 s on one shared H100.", "relaxations with a learned potential, and not DFT, 2 runs (150 to 163 atoms): 2 s each on one shared H100.", "rev-vdW-DF2 relaxation of a slab in our DFT code, 9 runs (150 to 163 atoms): 152 to 1,131 s each on 16 vCPUs (AMD EPYC, Intel Xeon).", "rev-vdW-DF2 single point on a slab in our DFT code, with a search for lower electronic states, 8 runs (150 to 163 atoms): 44 to 595 s each on 16 vCPUs (AMD EPYC, Intel Xeon).", "a search for a fragment's poses with the learned potential PET-MAD (109 atoms): 2,418 s on 16 vCPUs (Intel Xeon).", "a search for a fragment's poses among spectators with the learned potential PET-MAD (163 atoms): 1,930 s on 16 vCPUs (AMD EPYC).", "r²SCAN+rVV10 single point on a slab in our DFT code, with a search for lower electronic states, 4 runs (150 to 163 atoms): 227 to 330 s each on 16 vCPUs (AMD EPYC, Intel Xeon).", "optB88-vdW single point on a slab in our DFT code, with a search for lower electronic states, 4 runs (150 to 163 atoms): 64 to 72 s each on 16 vCPUs (AMD EPYC, Intel Xeon).", "RPBE single point on a slab in our DFT code, with a search for lower electronic states, 4 runs (150 to 163 atoms): 41 to 121 s each on 16 vCPUs (AMD EPYC, Intel Xeon).", "rev-vdW-DF2 force constants of an adsorbate by finite differences in our DFT code, 3 runs (163 atoms): 721 to 1,394 s each on 16 vCPUs (AMD EPYC, Intel Xeon).", "rev-vdW-DF2 relaxation with a molecule's height held in our DFT code, with the learned potential PET-MAD choosing the steps, 2 runs (163 atoms): 369 to 1,288 s each on 16 vCPUs (AMD EPYC, Intel Xeon)."]}